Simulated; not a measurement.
{"formula": "HfZr2Ni4Bi4", "space_group": "I-42m", "property": "refractive index and optical absorption", "method": {"name": "r²SCAN by independent particles, moved to HSE06's gap, without excitons, local fields, phonons or spin–orbit coupling", "program": "dft", "known_error": "In our tests on 54 crystals with direct gaps over 1.2 eV, it missed the refractive index measured below the gap by 3% on average, while Abbe numbers were about a quarter too high, and absorption near the edge was often only half the measured."}, "notes": ["If p, d or f levels of Bi form a band edge, spin–orbit coupling mixes them, which can brighten a weak or forbidden transition, though not one that parity forbids.", "The onsets share the error of HSE06's gap. In our tests on eight compounds of Cr, Fe, Co or Ni without moments, HSE06's gap was always wider than the measured one, by 0.5 to 2.3 eV, about as much as it lay above plain r²SCAN's.", "Coordinates of k are in the reciprocal axes of the conventional cell.", "The remaining notes are on the crystal's structure and ground state.", "Without spin–orbit coupling, the gap in r²SCAN of a compound of Pb, Bi or Po can be far wider than the real one, as it is in PbTe and Bi₂Te₃."], "caution": "Some of these results are doubtful; see the notes after them.", "values": {"refractive_index_at_long_wavelengths": 4.39, "electronic_permittivity": 19.3, "refractive_index_at_589_nm": 5.46, "refractive_index_at_589_nm_by_polarisation": {"across c": 5.66, "along c": 5.16}, "birefringence_at_long_wavelengths": 0.042, "birefringence_at_589_nm": 0.5, "abbe_number": null, "onset_of_direct_absorption_at_1_per_μm_eV": 1.27, "onset_above_band_gap_eV": 0.73, "onset_of_direct_absorption_at_10_per_μm_eV": 1.54, "direct_absorption_at_589_nm_per_μm": 53, "efficiency_of_an_ideal_solar_cell_0.5_μm_thick_by_direct_absorption_percent": 9.0}, "structure": {"cell": {"a": 6.195, "c": 12.219}, "sites": [["Hf", "2a", 0, 0, 0], ["Zr", "4d", 0, 0.5, 0.25], ["Ni", "8i", 0.2337, 0.2337, 0.1295], ["Bi", "4c", 0, 0.5, 0], ["Bi", "4e", 0, 0, 0.268]], "relaxed_in": "r²SCAN", "starting_structure": "a calculated one from the Open Quantum Materials Database"}, "ground_state": {"method": "r²SCAN", "program": "dft", "energy_above_hull_meV_per_atom": 0, "magnetic_order": "none"}, "notes_on_the_results": {"notes": ["Every transition is moved up by 0.20 eV, which makes the least direct gap 1.24 eV, as in HSE06. The band gap in HSE06 is 0.54 eV, and without phonons nothing is absorbed between the two.", "The transition across r²SCAN's least direct gap, at a point near k = (0.33, 0, 1), is forbidden or nearly so: its Kane energy 2|p|²/m is under 0.01 eV. The first transition at that point whose mean Kane energy is 1 eV or more lies 1.13 eV higher.", "The polarisations' onsets lie close together: their spread, from where one reaches 1 per μm to where all do, is 0.04 eV.", "Up to 8 eV, the mean ε₂, smoothed, has a peak of 29 at 2.2 eV.", "Light of 589 nm lies above the direct gap, so the index there is the real part of a complex one, which we haven't tested and which can change fast with the wavelength. The mean index doesn't rise from 656 nm to 486, where it is 5.82 and 4.07, so it has no Abbe number.", "Sunlight (AM1.5G) offers 65.2 mA/cm² above the band gap of 0.54 eV, of which a film 500 nm thick on a mirror, with no reflection at its front, absorbs 36.8 by direct transitions. With only the radiative loss of a perfect absorber with that gap, a film's efficiency would be 9.0%. With so indirect a gap a real film also absorbs with a phonon's help, as silicon does, and could be far more efficient.", "Spin–orbit coupling, which is left out, narrows the least direct gap by 0.23 eV, and may move the onsets by as much. A solar cell's efficiency could be far from this one."]}, "run_times": {"this_property": ["HSE06 single point with band energies (11 atoms, 75 k-points, bands at 9 k-points): 95 s on 16 vCPUs (AMD EPYC).", "r²SCAN single point with independent-particle optics, 2 runs (11 atoms, 147 k-points): 40 s (1 k-point for the optics, 52 empty bands) and 9.3 min (80 empty bands) on 4 vCPUs (AMD EPYC).", "Together these used 65 vCPU-minutes."]}}